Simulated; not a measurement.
{"material": "CaAg on GaN(000-1)", "family": "contacts to nitride semiconductors", "design": {"semiconductor": "GaN", "face": "(000-1)", "contact": "CaAg"}, "name": "CaAg on GaN(000-1)", "semiconductor": "GaN", "semiconductor_face": "(000-1)", "contact": "CaAg", "contact_structure": "relaxed from COD 1509163", "contact_space_group": "Cmcm", "spin": "none, so any magnetic order is left out", "terminating_element": null, "segregated_element": null, "method": "Periodic cells of alternating semiconductor and contact, each with two interfaces and its own orientation of the contact, which takes the strain. The learned potential PET-MAD chose each cell's endings and arrangement. Our DFT code then relaxed all but the semiconductor's middle in r²SCAN (PAW, 480 eV). A barrier joins r²SCAN's Fermi level to the bulk's HSE06 band edges through the electrostatic potential in that middle, with spin–orbit coupling in the valence edge. It is the named face's, and the interface energy is the mean of that face's and the opposite one's. The interface energy is against the bulk semiconductor and the strained contact, whose strain energy is the learned potential's, at the chemical potentials given, which are in the middle of any range that is left free, and against the pure element for any added atoms. That with no reservoir has each cell at the potentials that favour it least, of those that the two crystals allow. A relaxation has settled once its forces are under 0.12 eV/Å and the next step promises under 0.03 eV, or once they are under 0.35 eV/Å and two steps have gained under 0.03 eV.", "check_against_measurements": {"summary": "This method failed its comparison with measurements on such contacts. Against published electron barriers of 13 contacts on GaN and AlN, it was 1.16 eV off (root mean square), though studies of n-type and p-type layers differ by more than that among themselves. Within one study, the difference between two contacts was 1.00 eV off, which is worse than the 0.42 eV of predicting none. AlGaN₂, BN, most compounds and interface energies are unchecked. That comparison came before the search was made to favour stoichiometric faces, and a rerun of most of its cases was still worse than predicting none. The calculated gaps of GaN and AlN are 3.15 and 5.61 eV, against a measured 3.43 (Liu et al., MRS Proceedings) and 6.02 (Physical Review B 82, 075208, 2010). So these values are this method's, and aren't known to be a real contact's.", "properties": {}}, "notes": ["on this polar face the barrier is rough, as the potential's slope in the semiconductor's middle is followed in a straight line to the face", "every interface is clean and at 0 K; the search lets the outer 3 to 4 Å of each crystal mix, which for a reactive metal can take up most or all of the contact, as that may be only 11 Å thick", "the search is short and can miss the lowest arrangement, and the barriers have no image lowering or band bending", "the k-mesh is shifted to leave out the zone's centre, so states at a band's very edge aren't sampled; a negative barrier means that the Fermi level lies in the band, and its size is rough", "VASP supplied the band edges' small steps from the k-mesh to the true extrema, and the spin–orbit shift", "in choosing the cells, any more or less N than a stoichiometric face has was priced at whichever end of the semiconductor's range of chemical potentials favours it least", "the search could add or remove outer atoms, so the element that meets the contact needn't be the one that usually ends this face"], "electron_barrier_eV": 0.91, "hole_barrier_eV": 2.24, "hse06_band_gap_eV": 3.15, "interface_energy_J_per_m2": 1.06, "interface_energy_with_no_reservoir_J_per_m2": 1.15, "values_are": "means over the cells", "cells_without_a_result": 0, "barrier_standard_error_eV": 0.19, "barrier_standard_error_is": "from the 0.27 eV by which such a contact's cells usually scatter", "chemical_potentials_against_the_elements_eV": {"Ga": -0.65, "N": -0.65, "Ca": -0.31, "Ag": -0.31}, "cells": [{"contact_face": "(001)", "contact_strains_percent": [3.5, -2.2], "area_angstrom2": 70.4, "formula": "Ag17Ca18Ga72N72", "electron_barrier_eV": 1.03, "hole_barrier_eV": 2.12, "interface_energy_J_per_m2": 0.83, "rough_electron_barrier_at_the_opposite_face_eV": 1.07, "k_mesh": [4, 4, 1], "largest_force_eV_per_angstrom": 0.101, "relaxation_settled": true, "thickest_mixed_layer_angstrom": 0.0, "contact_atoms": 35, "contact_atoms_over_3.6_angstrom_from_the_semiconductors": 24, "structure_from_the_learned_potential": {"lattice_angstrom": [[6.377, 5.523, 0.0], [-6.377, 5.523, 0.0], [2.022, -1.413, 37.137]], "species": ["Ca", "Ca", "Ca", "Ag", "Ag", "Ag", "Ag", "Ag", "Ag", "Ca", "Ca", "Ca", "Ga", "Ga", "Ga", "Ga", "N", "N", "N", "N", "Ga", "N", "N", "N", "Ga", "N", "Ga", "Ga", "Ga", "Ga", "Ga", "Ga", "N", "N", "N", "N", "Ga", "Ga", "N", "N", "N", "N", "Ga", "Ga", "Ga", "Ga", "Ga", "Ga", "Ga", "Ga", "Ga", "Ga", "N", "N", "N", "N", "N", "N", "N", "N", "Ga", "Ga", "Ga", "Ga", "Ga", "Ga", "Ga", "Ga", "N", "N", "N", "N", "N", "N", "N", "N", "Ga", "Ga", "Ga", "Ga", "Ga", "Ga", "Ga", "Ga", "N", "N", "N", "N", "N", "N", "N", "N", "Ga", "Ga", "Ga", "Ga", "Ga", "Ga", "Ga", "Ga", "N", "N", "N", "N", "N", "N", "N", "N", "Ga", "Ga", "Ga", "Ga", "Ga", "Ga", "Ga", "Ga", "N", "N", "N", "N", "N", "N", "N", "N", "Ga", "Ga", "Ga", "Ga", "Ga", "Ga", "Ga", "Ga", "N", "N", "N", "N", "N", "N", "N", "N", "Ga", "Ga", "Ga", "Ga", "Ga", "Ga", "Ga", "Ga", "N", "N", "N", "N", "N", "N", "N", "N", "Ca", "Ca", "Ca", "Ca", "Ca", "Ag", "Ag", "Ag", "Ca", "Ag", "Ag", "Ca", "Ca", "Ca", "Ag", "Ag", "Ag", "Ca", "Ca", "Ca", "Ag", "Ag", "Ag"], "cartesian_positions_angstrom": [[-0.144, 2.777, -15.98], [1.982, 8.326, -15.844], [-2.259, 8.344, -15.851], [1.919, 5.159, -15.848], [-2.2, 5.17, -15.823], [-0.127, 10.668, -15.743], [1.853, 3.439, -13.695], [-2.144, 3.436, -13.674], [-0.137, 8.964, -13.462], [-4.349, 5.865, -13.581], [4.075, 5.862, -13.615], [-0.14, 5.854, -13.221], [1.393, 8.011, -11.269], [-1.666, 7.999, -11.263], [1.426, 2.499, -11.295], [-1.708, 2.479, -11.266], [1.355, 6.048, -11.269], [-1.669, 6.036, -11.271], [4.62, 6.044, -11.358], [-4.928, 6.055, -11.316], [-0.155, -0.453, -11.147], [3.07, 3.21, -10.505], [-3.338, 3.213, -10.485], [-0.135, 8.868, -10.236], [-3.306, 5.232, -10.655], [-0.141, 3.262, -10.356], [3.002, 5.232, -10.682], [-0.16, 5.269, -10.341], [3.098, 3.346, -8.509], [-3.336, 3.345, -8.49], [-0.137, 8.939, -8.278], [-0.144, 3.324, -8.366], [-0.144, 10.835, -7.555], [-3.414, 5.324, -8.746], [3.041, 5.318, -8.782], [-0.162, 5.333, -8.273], [-4.913, 6.202, -8.019], [4.418, 6.118, -7.684], [-1.753, 2.577, -7.592], [1.508, 2.566, -7.624], [1.496, 8.08, -7.576], [-1.741, 8.089, -7.572], [-1.937, 6.076, -7.684], [1.562, 6.159, -7.898], [-3.113, 5.519, -5.584], [-1.637, 8.3, -5.574], [-1.649, 2.75, -5.579], [0.002, 5.52, -5.22], [1.582, 8.291, -5.571], [-0.001, -0.037, -5.494], [1.602, 2.728, -5.593], [3.206, 5.529, -5.588], [-4.767, 6.422, -4.921], [3.155, 3.672, -4.905], [-3.208, 3.673, -4.905], [-1.555, 6.489, -4.817], [-0.02, 9.177, -4.917], [4.822, 6.461, -4.854], [-0.013, 3.657, -4.97], [1.6, 6.456, -4.879], [-4.783, 6.443, -2.917], [3.188, 3.682, -2.917], [-3.188, 3.682, -2.917], [-1.594, 6.443, -2.917], [0.0, 9.204, -2.917], [4.783, 6.443, -2.917], [0.0, 3.682, -2.917], [1.594, 6.443, -2.917], [-3.188, 5.522, -2.277], [-1.594, 8.284, -2.277], [-1.594, 2.761, -2.277], [0.0, 5.522, -2.277], [1.594, 8.284, -2.277], [0.0, 0.0, -2.277], [1.594, 2.761, -2.277], [3.188, 5.522, -2.277], [-3.188, 5.522, -0.32], [-1.594, 8.284, -0.32], [-1.594, 2.761, -0.32], [0.0, 5.522, -0.32], [1.594, 8.284, -0.32], [0.0, 0.0, -0.32], [1.594, 2.761, -0.32], [3.188, 5.522, -0.32], [-4.783, 6.443, 0.32], [3.188, 3.682, 0.32], [-3.188, 3.682, 0.32], [-1.594, 6.443, 0.32], [0.0, 9.204, 0.32], [4.783, 6.443, 0.32], [0.0, 3.682, 0.32], [1.594, 6.443, 0.32], [-4.783, 6.443, 2.277], [3.188, 3.682, 2.277], [-3.188, 3.682, 2.277], [-1.594, 6.443, 2.277], [0.0, 9.204, 2.277], [4.783, 6.443, 2.277], [0.0, 3.682, 2.277], [1.594, 6.443, 2.277], [-3.188, 5.522, 2.917], [-1.594, 8.284, 2.917], [-1.594, 2.761, 2.917], [0.0, 5.522, 2.917], [1.594, 8.284, 2.917], [0.0, 0.0, 2.917], [1.594, 2.761, 2.917], [3.188, 5.522, 2.917], [-3.184, 5.521, 4.868], [-1.589, 8.284, 4.864], [-1.597, 2.763, 4.867], [-0.0, 5.528, 4.867], [1.596, 8.293, 4.868], [-0.003, 0.004, 4.866], [1.594, 2.759, 4.866], [3.191, 5.53, 4.864], [-4.782, 6.435, 5.505], [3.193, 3.686, 5.492], [-3.188, 3.682, 5.526], [-1.596, 6.447, 5.517], [-0.001, 9.21, 5.517], [4.782, 6.447, 5.522], [-0.003, 3.683, 5.498], [1.596, 6.452, 5.505], [3.201, 3.691, 7.426], [-0.007, 3.68, 7.439], [1.588, 6.459, 7.446], [-4.773, 6.418, 7.447], [-0.007, 9.216, 7.461], [4.777, 6.454, 7.471], [-3.186, 3.69, 7.479], [-1.591, 6.446, 7.469], [1.608, 2.752, 8.022], [0.014, 5.518, 8.075], [3.173, 5.525, 8.091], [-1.595, 8.299, 8.113], [-1.597, 2.766, 8.13], [6.371, 5.528, 8.126], [-3.182, 5.524, 8.127], [1.581, 8.3, 8.124], [1.63, 2.726, 9.919], [3.116, 5.5, 10.014], [0.032, 5.466, 10.01], [-1.622, 8.26, 10.053], [-0.021, 0.066, 10.06], [1.56, 8.323, 10.053], [-1.543, 2.8, 10.085], [-3.116, 5.554, 10.088], [0.074, 3.654, 10.683], [-1.519, 6.438, 10.687], [-4.774, 6.475, 10.749], [4.726, 6.41, 10.772], [3.155, 3.674, 10.771], [1.587, 6.483, 10.782], [-3.211, 3.7, 10.828], [-0.021, 9.235, 10.903], [3.312, 7.396, 12.309], [4.651, 4.513, 12.414], [-0.096, 6.954, 12.442], [-4.735, 4.911, 12.43], [1.326, 3.109, 12.585], [-0.567, 1.577, 14.435], [-2.419, 7.604, 14.458], [1.786, 8.069, 14.674], [-2.033, 4.487, 14.78], [-0.223, 9.976, 15.253], [1.77, 5.234, 14.957], [3.951, 6.894, 16.742], [-4.588, 6.897, 16.527], [-0.248, 7.062, 16.73], [3.737, 3.865, 16.564], [-4.368, 3.947, 16.968], [0.019, 3.782, 16.64], [-2.249, 4.541, 19.044], [1.87, 4.55, 19.018], [-0.32, 10.047, 19.008], [-2.428, 7.711, 18.886], [1.891, 7.694, 19.076], [-0.238, 2.152, 18.94]]}, "structure_relaxed_in_r2scan": {"lattice_angstrom": [[6.377, 5.523, 0.0], [-6.377, 5.523, 0.0], [2.018, -1.641, 36.797]], "species": ["Ca", "Ca", "Ca", "Ag", "Ag", "Ag", "Ag", "Ag", "Ag", "Ca", "Ca", "Ca", "Ga", "Ga", "Ga", "Ga", "N", "N", "N", "N", "Ga", "N", "N", "N", "Ga", "N", "Ga", "Ga", "Ga", "Ga", "Ga", "Ga", "N", "N", "N", "N", "Ga", "Ga", "N", "N", "N", "N", "Ga", "Ga", "Ga", "Ga", "Ga", "Ga", "Ga", "Ga", "Ga", "Ga", "N", "N", "N", "N", "N", "N", "N", "N", "Ga", "Ga", "Ga", "Ga", "Ga", "Ga", "Ga", "Ga", "N", "N", "N", "N", "N", "N", "N", "N", "Ga", "Ga", "Ga", "Ga", "Ga", "Ga", "Ga", "Ga", "N", "N", "N", "N", "N", "N", "N", "N", "Ga", "Ga", "Ga", "Ga", "Ga", "Ga", "Ga", "Ga", "N", "N", "N", "N", "N", "N", "N", "N", "Ga", "Ga", "Ga", "Ga", "Ga", "Ga", "Ga", "Ga", "N", "N", "N", "N", "N", "N", "N", "N", "Ga", "Ga", "Ga", "Ga", "Ga", "Ga", "Ga", "Ga", "N", "N", "N", "N", "N", "N", "N", "N", "Ga", "Ga", "Ga", "Ga", "Ga", "Ga", "Ga", "Ga", "N", "N", "N", "N", "N", "N", "N", "N", "Ca", "Ca", "Ca", "Ca", "Ca", "Ag", "Ag", "Ag", "Ca", "Ag", "Ag", "Ca", "Ca", "Ca", "Ag", "Ag", "Ag", "Ca", "Ca", "Ca", "Ag", "Ag", "Ag"], "cartesian_positions_angstrom": [[-0.125, 3.085, -15.414], [1.976, 8.52, -15.335], [-2.245, 8.559, -15.359], [2.012, 5.359, -15.464], [-2.296, 5.354, -15.436], [-0.106, 10.892, -15.481], [2.146, 3.96, -13.041], [-2.376, 3.916, -13.035], [-0.111, 9.243, -13.004], [-4.541, 6.245, -13.273], [4.336, 6.246, -13.301], [-0.148, 6.161, -13.195], [1.528, 8.26, -10.848], [-1.599, 8.262, -10.824], [1.589, 2.711, -10.799], [-1.661, 2.707, -10.799], [1.561, 6.409, -10.033], [-1.624, 6.401, -10.049], [4.711, 6.358, -10.175], [-4.791, 6.356, -10.19], [-0.052, -0.12, -10.871], [3.175, 3.577, -10.024], [-3.246, 3.583, -10.031], [-0.034, 9.141, -10.013], [-3.131, 5.377, -10.828], [-0.036, 3.546, -10.017], [3.049, 5.371, -10.824], [-0.027, 5.416, -10.14], [3.169, 3.62, -8.107], [-3.223, 3.621, -8.112], [-0.025, 9.155, -8.105], [-0.027, 3.546, -8.044], [-0.026, 11.012, -7.498], [-3.229, 5.469, -7.474], [3.176, 5.467, -7.466], [-0.026, 5.459, -7.509], [-4.807, 6.373, -8.202], [4.75, 6.373, -8.194], [-1.64, 2.676, -7.461], [1.586, 2.674, -7.463], [1.567, 8.248, -7.426], [-1.616, 8.245, -7.428], [-1.663, 6.43, -8.065], [1.612, 6.432, -8.061], [-3.212, 5.49, -5.518], [-1.606, 8.258, -5.493], [-1.618, 2.715, -5.512], [-0.015, 5.486, -5.521], [1.577, 8.26, -5.492], [-0.014, -0.02, -5.539], [1.587, 2.714, -5.513], [3.183, 5.49, -5.514], [-4.798, 6.408, -4.865], [3.171, 3.653, -4.865], [-3.199, 3.654, -4.865], [-1.607, 6.408, -4.875], [-0.014, 9.189, -4.865], [4.772, 6.408, -4.865], [-0.014, 3.647, -4.881], [1.579, 6.409, -4.874], [-4.783, 6.443, -2.917], [3.188, 3.682, -2.917], [-3.188, 3.682, -2.917], [-1.594, 6.443, -2.917], [0.0, 9.204, -2.917], [4.783, 6.443, -2.917], [0.0, 3.682, -2.917], [1.594, 6.443, -2.917], [-3.188, 5.522, -2.277], [-1.594, 8.284, -2.277], [-1.594, 2.761, -2.277], [0.0, 5.522, -2.277], [1.594, 8.284, -2.277], [0.0, 0.0, -2.277], [1.594, 2.761, -2.277], [3.188, 5.522, -2.277], [-3.188, 5.522, -0.32], [-1.594, 8.284, -0.32], [-1.594, 2.761, -0.32], [0.0, 5.522, -0.32], [1.594, 8.284, -0.32], [0.0, 0.0, -0.32], [1.594, 2.761, -0.32], [3.188, 5.522, -0.32], [-4.783, 6.443, 0.32], [3.188, 3.682, 0.32], [-3.188, 3.682, 0.32], [-1.594, 6.443, 0.32], [0.0, 9.204, 0.32], [4.783, 6.443, 0.32], [0.0, 3.682, 0.32], [1.594, 6.443, 0.32], [-4.783, 6.443, 2.277], [3.188, 3.682, 2.277], [-3.188, 3.682, 2.277], [-1.594, 6.443, 2.277], [0.0, 9.204, 2.277], [4.783, 6.443, 2.277], [0.0, 3.682, 2.277], [1.594, 6.443, 2.277], [-3.188, 5.522, 2.917], [-1.594, 8.284, 2.917], [-1.594, 2.761, 2.917], [0.0, 5.522, 2.917], [1.594, 8.284, 2.917], [0.0, 0.0, 2.917], [1.594, 2.761, 2.917], [3.188, 5.522, 2.917], [-3.184, 5.521, 4.873], [-1.59, 8.284, 4.868], [-1.597, 2.762, 4.872], [-0.0, 5.527, 4.873], [1.596, 8.293, 4.872], [-0.002, 0.003, 4.871], [1.595, 2.759, 4.871], [3.191, 5.531, 4.869], [-4.781, 6.436, 5.502], [3.193, 3.687, 5.488], [-3.187, 3.683, 5.522], [-1.594, 6.448, 5.514], [0.0, 9.21, 5.512], [4.784, 6.447, 5.518], [-0.002, 3.682, 5.496], [1.596, 6.453, 5.501], [3.202, 3.692, 7.432], [-0.004, 3.68, 7.447], [1.59, 6.461, 7.453], [-4.771, 6.42, 7.456], [-0.005, 9.219, 7.466], [4.779, 6.456, 7.479], [-3.184, 3.69, 7.486], [-1.588, 6.447, 7.477], [1.61, 2.754, 8.02], [0.017, 5.519, 8.066], [3.175, 5.527, 8.08], [-1.592, 8.301, 8.1], [-1.593, 2.768, 8.124], [6.373, 5.532, 8.116], [-3.178, 5.525, 8.119], [1.583, 8.302, 8.114], [1.631, 2.727, 9.932], [3.117, 5.506, 10.024], [0.036, 5.466, 10.021], [-1.618, 8.263, 10.058], [-0.02, 0.065, 10.072], [1.56, 8.323, 10.065], [-1.542, 2.802, 10.099], [-3.115, 5.554, 10.1], [0.08, 3.653, 10.684], [-1.515, 6.442, 10.678], [-4.769, 6.469, 10.739], [4.722, 6.416, 10.76], [3.162, 3.678, 10.756], [1.586, 6.488, 10.771], [-3.21, 3.698, 10.813], [-0.024, 9.243, 10.879], [3.32, 7.396, 12.341], [4.654, 4.51, 12.432], [-0.112, 6.926, 12.48], [-4.718, 4.917, 12.462], [1.351, 3.087, 12.609], [-0.52, 1.538, 14.463], [-2.396, 7.642, 14.5], [1.763, 8.077, 14.665], [-2.042, 4.492, 14.878], [-0.307, 9.913, 15.255], [1.764, 5.232, 14.938], [3.949, 6.866, 16.736], [-4.582, 6.852, 16.581], [-0.248, 7.043, 16.771], [3.674, 3.844, 16.626], [-4.407, 3.884, 16.985], [0.079, 3.775, 16.693], [-2.282, 4.547, 19.043], [1.863, 4.547, 19.113], [-0.289, 10.058, 19.053], [-2.447, 7.72, 18.956], [1.906, 7.632, 19.102], [-0.228, 2.151, 19.008]]}}, {"contact_face": "(111)", "contact_strains_percent": [3.5, -5.9], "area_angstrom2": 70.4, "formula": "Ag17Ca21Ga73N73", "electron_barrier_eV": 0.79, "hole_barrier_eV": 2.36, "interface_energy_J_per_m2": 1.29, "rough_electron_barrier_at_the_opposite_face_eV": 0.88, "depth_of_the_deepest_atom_whose_bonding_differs_from_the_bulks_angstrom": 5.5, "k_mesh": [4, 2, 1], "largest_force_eV_per_angstrom": 0.063, "relaxation_settled": true, "thickest_mixed_layer_angstrom": 0.5, "contact_atoms": 38, "contact_atoms_over_3.6_angstrom_from_the_semiconductors": 21, "structure_from_the_learned_potential": {"lattice_angstrom": [[-3.188, 5.523, 0.0], [-7.971, -8.284, 0.0], [2.058, 1.917, 38.384]], "species": ["Ca", "Ag", "Ag", "Ca", "Ag", "Ag", "Ag", "Ga", "Ca", "N", "Ca", "Ca", "Ca", "Ga", "Ga", "Ga", "Ga", "N", "N", "N", "N", "N", "N", "Ga", "N", "N", "Ga", "Ga", "Ga", "Ga", "Ga", "Ga", "N", "Ga", "N", "N", "N", "N", "N", "N", "Ga", "Ga", "N", "Ga", "Ga", "Ga", "Ga", "Ga", "Ga", "Ga", "Ga", "Ga", "Ga", "N", "N", "N", "N", "N", "N", "N", "N", "Ga", "Ga", "Ga", "Ga", "Ga", "Ga", "Ga", "Ga", "N", "N", "N", "N", "N", "N", "N", "N", "Ga", "Ga", "Ga", "Ga", "Ga", "Ga", "Ga", "Ga", "N", "N", "N", "N", "N", "N", "N", "N", "Ga", "Ga", "Ga", "Ga", "Ga", "Ga", "Ga", "Ga", "N", "N", "N", "N", "N", "N", "N", "N", "Ga", "Ga", "Ga", "Ga", "Ga", "Ga", "Ga", "Ga", "N", "N", "N", "N", "N", "N", "N", "N", "Ga", "Ga", "Ga", "Ga", "Ga", "Ga", "Ga", "Ga", "N", "N", "N", "N", "N", "N", "N", "N", "Ga", "Ga", "Ga", "Ga", "Ga", "Ga", "Ga", "Ga", "N", "N", "N", "N", "N", "N", "N", "N", "Ca", "Ca", "Ca", "Ca", "Ca", "Ag", "Ag", "Ag", "Ag", "Ca", "Ca", "Ag", "Ag", "Ca", "Ca", "Ag", "Ag", "Ca", "Ca", "Ca", "Ca", "Ag", "Ag", "Ag", "Ag", "Ca", "Ca"], "cartesian_positions_angstrom": [[-10.034, -1.44, -16.612], [-5.005, -0.505, -15.912], [-9.006, -4.604, -15.753], [-5.816, 2.757, -15.837], [-7.748, -1.377, -14.871], [-8.665, -7.605, -14.399], [-5.438, -2.512, -13.973], [-9.447, -2.781, -13.692], [-3.04, 2.91, -13.48], [-5.318, 2.74, -13.46], [-7.072, -5.071, -13.23], [-6.568, 0.754, -13.299], [-3.15, -0.717, -13.235], [-5.24, 2.472, -11.44], [-8.381, -8.498, -11.281], [-5.276, -3.053, -11.365], [-8.512, -3.06, -11.281], [-2.163, 0.61, -11.409], [-5.27, -5.029, -11.297], [-8.352, -5.011, -11.208], [-5.268, 0.48, -11.373], [-3.684, 3.429, -10.721], [-3.635, -2.277, -10.589], [-9.93, -5.901, -10.611], [-6.854, -2.316, -10.498], [-10.039, -2.226, -10.328], [-6.816, -5.779, -10.377], [-6.855, -0.327, -10.588], [-3.708, -0.228, -10.51], [-3.655, 3.446, -8.535], [-3.54, -2.23, -8.548], [-6.806, -2.233, -8.514], [-2.027, 2.393, -8.708], [-9.968, -2.202, -8.352], [-3.69, -0.287, -8.632], [-6.867, -0.24, -8.655], [-6.816, -5.721, -8.289], [-5.132, 2.526, -7.683], [-3.577, 5.252, -7.627], [-5.135, -2.966, -7.662], [-8.573, -5.029, -7.704], [-2.223, 0.668, -7.754], [-8.326, -3.004, -7.591], [-5.267, 0.489, -7.75], [-5.182, -4.828, -8.061], [-8.008, -2.759, -5.619], [-6.235, -0.008, -5.556], [-4.853, 2.764, -5.618], [-6.385, -5.546, -5.227], [-4.84, -2.748, -5.623], [-3.157, 0.113, -5.509], [-9.524, -5.568, -5.535], [-0.076, -0.101, -5.608], [-9.616, -1.885, -4.966], [-4.749, -4.62, -4.977], [-3.252, -1.811, -4.972], [-7.93, -4.55, -4.837], [-6.42, -1.854, -4.933], [-4.752, 0.994, -4.799], [-3.206, 3.621, -4.932], [-1.513, 0.91, -4.796], [-9.565, -1.841, -2.917], [-4.783, -4.602, -2.917], [-3.188, -1.841, -2.917], [-7.971, -4.602, -2.917], [-6.377, -1.841, -2.917], [-4.783, 0.92, -2.917], [-3.188, 3.682, -2.917], [-1.594, 0.92, -2.917], [-7.971, -2.761, -2.277], [-6.377, 0.0, -2.277], [-4.783, 2.761, -2.277], [-6.377, -5.522, -2.277], [-4.783, -2.761, -2.277], [-3.188, 0.0, -2.277], [-9.565, -5.522, -2.277], [0.0, 0.0, -2.277], [-7.971, -2.761, -0.32], [-6.377, 0.0, -0.32], [-4.783, 2.761, -0.32], [-6.377, -5.522, -0.32], [-4.783, -2.761, -0.32], [-3.188, 0.0, -0.32], [-9.565, -5.522, -0.32], [0.0, 0.0, -0.32], [-9.565, -1.841, 0.32], [-4.783, -4.602, 0.32], [-3.188, -1.841, 0.32], [-7.971, -4.602, 0.32], [-6.377, -1.841, 0.32], [-4.783, 0.92, 0.32], [-3.188, 3.682, 0.32], [-1.594, 0.92, 0.32], [-9.565, -1.841, 2.277], [-4.783, -4.602, 2.277], [-3.188, -1.841, 2.277], [-7.971, -4.602, 2.277], [-6.377, -1.841, 2.277], [-4.783, 0.92, 2.277], [-3.188, 3.682, 2.277], [-1.594, 0.92, 2.277], [-7.971, -2.761, 2.917], [-6.377, 0.0, 2.917], [-4.783, 2.761, 2.917], [-6.377, -5.522, 2.917], [-4.783, -2.761, 2.917], [-3.188, 0.0, 2.917], [-9.565, -5.522, 2.917], [0.0, 0.0, 2.917], [-7.969, -2.756, 4.87], [-6.381, 0.001, 4.869], [-4.779, 2.761, 4.859], [-6.374, -5.517, 4.867], [-4.785, -2.762, 4.87], [-3.194, 0.001, 4.862], [-9.56, -5.514, 4.861], [0.005, 0.003, 4.864], [-9.564, -1.833, 5.518], [-4.785, -4.602, 5.526], [-3.184, -1.843, 5.498], [-7.966, -4.598, 5.521], [-6.379, -1.839, 5.522], [-4.788, 0.923, 5.51], [-3.186, 3.682, 5.507], [-1.596, 0.926, 5.485], [-1.596, 0.931, 7.411], [-3.173, -1.854, 7.435], [-4.803, 0.929, 7.456], [-3.192, 3.676, 7.448], [-7.96, -4.594, 7.467], [-9.566, -1.824, 7.463], [-4.778, -4.599, 7.479], [-6.38, -1.834, 7.472], [-3.188, -0.0, 8.045], [-0.014, 0.009, 8.056], [-4.77, -2.748, 8.091], [-9.553, -5.525, 8.089], [-6.38, 0.001, 8.135], [-7.987, -2.761, 8.123], [-4.777, 2.76, 8.125], [-6.375, -5.511, 8.159], [-3.196, -0.009, 9.94], [-0.07, -0.012, 9.966], [-4.749, -2.697, 10.018], [-1.634, 2.737, 10.008], [-6.368, -0.053, 10.094], [-8.001, -2.717, 10.058], [-6.315, -5.508, 10.106], [-4.721, 2.785, 10.094], [-6.384, -1.878, 10.713], [-3.144, 3.718, 10.68], [-1.627, 0.912, 10.764], [-4.743, 0.892, 10.784], [-9.639, -1.851, 10.777], [-3.159, -1.822, 10.802], [-4.757, -4.532, 10.802], [-7.978, -4.586, 10.91], [-8.042, -6.49, 12.334], [-6.242, 1.731, 12.34], [-6.312, -3.443, 12.429], [-9.768, -3.7, 12.356], [-3.12, -0.034, 12.623], [-8.296, -0.856, 13.688], [-4.175, 3.294, 13.886], [-0.069, 0.228, 15.004], [-4.134, -3.778, 15.1], [-2.468, -1.209, 16.261], [-6.477, -5.372, 16.099], [-8.593, -2.986, 15.779], [-4.66, 1.229, 15.894], [-6.069, -1.358, 15.63], [-2.026, 2.58, 15.728], [-8.662, -4.965, 18.253], [-4.683, -0.771, 18.286], [-6.794, 1.571, 18.346], [-2.811, 5.634, 18.379], [-3.191, 1.748, 19.184], [-7.146, -2.473, 19.078], [-6.119, -5.622, 19.178], [-2.105, -1.348, 19.408], [-9.361, -2.185, 21.244], [-5.376, 2.161, 21.323], [-4.42, -1.191, 21.389], [-8.385, -5.318, 21.384]]}, "structure_relaxed_in_r2scan": {"lattice_angstrom": [[-3.188, 5.523, 0.0], [-7.971, -8.284, 0.0], [2.1, 1.925, 38.414]], "species": ["Ca", "Ag", "Ag", "Ca", "Ag", "Ag", "Ag", "Ga", "Ca", "N", "Ca", "Ca", "Ca", "Ga", "Ga", "Ga", "Ga", "N", "N", "N", "N", "N", "N", "Ga", "N", "N", "Ga", "Ga", "Ga", "Ga", "Ga", "Ga", "N", "Ga", "N", "N", "N", "N", "N", "N", "Ga", "Ga", "N", "Ga", "Ga", "Ga", "Ga", "Ga", "Ga", "Ga", "Ga", "Ga", "Ga", "N", "N", "N", "N", "N", "N", "N", "N", "Ga", "Ga", "Ga", "Ga", "Ga", "Ga", "Ga", "Ga", "N", "N", "N", "N", "N", "N", "N", "N", "Ga", "Ga", "Ga", "Ga", "Ga", "Ga", "Ga", "Ga", "N", "N", "N", "N", "N", "N", "N", "N", "Ga", "Ga", "Ga", "Ga", "Ga", "Ga", "Ga", "Ga", "N", "N", "N", "N", "N", "N", "N", "N", "Ga", "Ga", "Ga", "Ga", "Ga", "Ga", "Ga", "Ga", "N", "N", "N", "N", "N", "N", "N", "N", "Ga", "Ga", "Ga", "Ga", "Ga", "Ga", "Ga", "Ga", "N", "N", "N", "N", "N", "N", "N", "N", "Ga", "Ga", "Ga", "Ga", "Ga", "Ga", "Ga", "Ga", "N", "N", "N", "N", "N", "N", "N", "N", "Ca", "Ca", "Ca", "Ca", "Ca", "Ag", "Ag", "Ag", "Ag", "Ca", "Ca", "Ag", "Ag", "Ca", "Ca", "Ag", "Ag", "Ca", "Ca", "Ca", "Ca", "Ag", "Ag", "Ag", "Ag", "Ca", "Ca"], "cartesian_positions_angstrom": [[-10.074, -1.443, -16.627], [-5.043, -0.541, -15.972], [-9.04, -4.65, -15.834], [-5.81, 2.777, -15.809], [-7.756, -1.318, -14.928], [-8.687, -7.672, -14.414], [-5.507, -2.511, -14.002], [-9.396, -2.782, -13.714], [-3.027, 2.906, -13.412], [-5.311, 2.74, -13.474], [-7.089, -5.101, -13.221], [-6.622, 0.787, -13.326], [-3.213, -0.747, -13.213], [-5.274, 2.448, -11.464], [-8.453, -8.531, -11.174], [-5.314, -3.075, -11.401], [-8.538, -3.096, -11.293], [-2.2, 0.575, -11.406], [-5.324, -5.06, -11.345], [-8.395, -5.053, -11.22], [-5.301, 0.452, -11.435], [-3.703, 3.387, -10.756], [-3.671, -2.299, -10.622], [-9.961, -5.942, -10.589], [-6.883, -2.344, -10.518], [-10.066, -2.252, -10.338], [-6.85, -5.799, -10.383], [-6.894, -0.354, -10.644], [-3.768, -0.252, -10.524], [-3.664, 3.421, -8.503], [-3.569, -2.227, -8.561], [-6.827, -2.22, -8.53], [-2.055, 2.355, -8.692], [-9.978, -2.216, -8.354], [-3.748, -0.29, -8.655], [-6.899, -0.229, -8.723], [-6.834, -5.731, -8.308], [-5.167, 2.523, -7.689], [-3.585, 5.232, -7.633], [-5.163, -2.967, -7.673], [-8.594, -5.043, -7.689], [-2.27, 0.625, -7.743], [-8.334, -2.994, -7.598], [-5.326, 0.483, -7.771], [-5.202, -4.821, -8.102], [-8.015, -2.764, -5.619], [-6.237, -0.01, -5.575], [-4.864, 2.747, -5.61], [-6.394, -5.543, -5.221], [-4.848, -2.747, -5.624], [-3.149, 0.116, -5.53], [-9.514, -5.558, -5.531], [-0.095, -0.102, -5.61], [-9.618, -1.884, -4.953], [-4.759, -4.617, -4.958], [-3.251, -1.82, -4.948], [-7.924, -4.537, -4.811], [-6.424, -1.857, -4.915], [-4.75, 0.983, -4.79], [-3.214, 3.622, -4.918], [-1.509, 0.921, -4.782], [-9.565, -1.841, -2.917], [-4.783, -4.602, -2.917], [-3.188, -1.841, -2.917], [-7.971, -4.602, -2.917], [-6.377, -1.841, -2.917], [-4.783, 0.92, -2.917], [-3.188, 3.682, -2.917], [-1.594, 0.92, -2.917], [-7.971, -2.761, -2.277], [-6.377, 0.0, -2.277], [-4.783, 2.761, -2.277], [-6.377, -5.522, -2.277], [-4.783, -2.761, -2.277], [-3.188, 0.0, -2.277], [-9.565, -5.522, -2.277], [0.0, 0.0, -2.277], [-7.971, -2.761, -0.32], [-6.377, 0.0, -0.32], [-4.783, 2.761, -0.32], [-6.377, -5.522, -0.32], [-4.783, -2.761, -0.32], [-3.188, 0.0, -0.32], [-9.565, -5.522, -0.32], [0.0, 0.0, -0.32], [-9.565, -1.841, 0.32], [-4.783, -4.602, 0.32], [-3.188, -1.841, 0.32], [-7.971, -4.602, 0.32], [-6.377, -1.841, 0.32], [-4.783, 0.92, 0.32], [-3.188, 3.682, 0.32], [-1.594, 0.92, 0.32], [-9.565, -1.841, 2.277], [-4.783, -4.602, 2.277], [-3.188, -1.841, 2.277], [-7.971, -4.602, 2.277], [-6.377, -1.841, 2.277], [-4.783, 0.92, 2.277], [-3.188, 3.682, 2.277], [-1.594, 0.92, 2.277], [-7.971, -2.761, 2.917], [-6.377, 0.0, 2.917], [-4.783, 2.761, 2.917], [-6.377, -5.522, 2.917], [-4.783, -2.761, 2.917], [-3.188, 0.0, 2.917], [-9.565, -5.522, 2.917], [0.0, 0.0, 2.917], [-7.97, -2.76, 4.874], [-6.382, -0.002, 4.874], [-4.782, 2.757, 4.864], [-6.375, -5.52, 4.87], [-4.786, -2.765, 4.875], [-3.196, -0.002, 4.866], [-9.563, -5.518, 4.865], [0.002, -0.001, 4.868], [-9.565, -1.836, 5.514], [-4.785, -4.605, 5.523], [-3.186, -1.845, 5.498], [-7.967, -4.602, 5.516], [-6.38, -1.842, 5.52], [-4.789, 0.919, 5.512], [-3.188, 3.678, 5.505], [-1.598, 0.922, 5.484], [-1.597, 0.925, 7.421], [-3.172, -1.856, 7.446], [-4.801, 0.924, 7.469], [-3.191, 3.673, 7.457], [-7.96, -4.6, 7.47], [-9.567, -1.829, 7.467], [-4.777, -4.602, 7.484], [-6.38, -1.839, 7.48], [-3.186, -0.004, 8.052], [-0.012, 0.006, 8.049], [-4.771, -2.753, 8.083], [-9.552, -5.529, 8.082], [-6.38, -0.003, 8.127], [-7.988, -2.766, 8.115], [-4.776, 2.758, 8.119], [-6.374, -5.515, 8.152], [-3.198, -0.018, 9.967], [-0.068, -0.018, 9.978], [-4.749, -2.707, 10.029], [-1.633, 2.729, 10.02], [-6.373, -0.057, 10.104], [-8.007, -2.727, 10.067], [-6.318, -5.513, 10.117], [-4.727, 2.778, 10.109], [-6.388, -1.884, 10.703], [-3.144, 3.71, 10.673], [-1.619, 0.908, 10.757], [-4.749, 0.888, 10.774], [-9.641, -1.86, 10.769], [-3.162, -1.829, 10.796], [-4.758, -4.538, 10.795], [-7.982, -4.592, 10.89], [-8.012, -6.486, 12.358], [-6.236, 1.702, 12.376], [-6.324, -3.408, 12.465], [-9.788, -3.728, 12.406], [-3.075, -0.018, 12.671], [-8.279, -0.858, 13.728], [-4.191, 3.253, 13.924], [-0.123, 0.207, 14.985], [-4.141, -3.841, 15.123], [-2.474, -1.221, 16.281], [-6.512, -5.385, 16.093], [-8.65, -2.993, 15.78], [-4.671, 1.171, 15.846], [-6.098, -1.44, 15.707], [-2.051, 2.559, 15.757], [-8.657, -4.929, 18.244], [-4.682, -0.732, 18.304], [-6.801, 1.559, 18.353], [-2.816, 5.639, 18.41], [-3.182, 1.768, 19.193], [-7.132, -2.467, 19.14], [-6.12, -5.624, 19.182], [-2.118, -1.309, 19.429], [-9.349, -2.153, 21.263], [-5.344, 2.189, 21.297], [-4.428, -1.208, 21.407], [-8.399, -5.301, 21.391]]}}], "notes_on_the_results": {"notes": ["the search could add or remove atoms at the chemical potentials given, as if from a reservoir, and the interface energy includes what that gained; had the two crystals been their only source, with pure elements left over, the same cells would give 1.15 J/m², or less if those elements reacted in turn"]}, "run_times": ["structure search with the learned potential PET-MAD, 2 runs (179 to 184 atoms): 969 to 1,024 s each on 16 vCPUs (AMD EPYC).", "r²SCAN relaxation in our DFT code, 2 runs (179 to 184 atoms): 378 to 943 s each on 16 vCPUs (Intel Xeon).", "r²SCAN single point in our DFT code (179 atoms): 2,845 s on 16 vCPUs (Intel Xeon).", "r²SCAN single point in our DFT code (184 atoms): 279 s on 16 vCPUs (Intel Xeon)."]}